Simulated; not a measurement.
{"formula": "In8As7P", "space_group": "F-43m", "property": "point defect", "of": {"defect": "As on P's site"}, "method": {"name": "DD-RSH-CAM supercell at one k-point, with the atoms held where r²SCAN+rVV10 left them after a search in PBEsol, and corrected for its size", "program": "VASP 6.6.1, with our DFT code for the band gap and the permittivities, and pydefect 0.10.1 for the correction", "known_error": "This sort of defect wasn't checked systematically, but donors' levels deeper than 0.1 eV were 0.4 eV from measured ones on average, and anion vacancies' 0.2 eV."}, "notes": ["Those differ slightly, which adds to the error of any difference between the runs, and can by itself fail a check.", "Charges from +2 to −2 were calculated, in a supercell of 64 atoms whose images lie 12.1 Å apart. There, at one mean-value k-point, away from Γ, VASP relaxed eleven defect structures with PBEsol, and then, with r²SCAN+rVV10, the best at each charge that the defect held. A relaxation stops, often at its first step in the second functional, once it is predicted to gain under 4 meV more in the first or 8 meV in the second, and that gain is counted. One that runs out of steps may have up to 50 meV left. The size correction (after Kumagai and Oba) uses a static permittivity of 14.5, from our DFT code's perturbation theory with r²SCAN. That functional gives this crystal a direct gap of only 0.26 eV, so the permittivity is a rough one, from a coarse k-mesh that avoids the points of high symmetry.", "An electron that might trap itself beside it wasn't sought. Only the nearest neighbours are listed, so longer bonds may be left out."], "caution": "The crystal's structure or ground state is in some doubt; see the notes after the results.", "values": {"host_band_gap_eV": 0.58, "stable_charges": [0], "transition_levels": []}, "structure": {"cell": {"a": 12.114}, "sites": [["In", "16e", 0.1251, 0.1251, 0.1251], ["In", "16e", 0.6228, 0.6228, 0.6228], ["As", "4a", 0, 0, 0], ["As", "24g", 0.5004, 0.25, 0.25], ["P", "4b", 0.5, 0.5, 0.5]], "relaxed_in": "r²SCAN+rVV10", "starting_structure": "an ordered model of a disordered alloy, made by putting other elements into a structure from the Materials Project or the Crystallography Open Database and relaxing it with the learned potential PET-OMat"}, "ground_state": {"method": "r²SCAN+rVV10", "program": "our DFT code", "energy_above_hull_meV_per_atom": 2, "magnetic_order": "none"}, "notes_on_the_results": {"notes": ["VASP then ran DD-RSH-CAM on one of the defect's structures and on the perfect cell, with the atoms held. Those are the states that were stable in r²SCAN or might become so, and the hybrid hasn't tested any other charge. The valence-band top is the perfect cell's highest level, moved by r²SCAN's step from its k-point to the true top, and the gap of 0.6 eV is DD-RSH-CAM's by our DFT code. DD-RSH-CAM's share of exact exchange falls from 100% at short range to 8% at long range, which is the inverse of the crystal's electronic permittivity, and is half way between at 0.4 Å.", "The defect is neutral at every Fermi level, with no level found in the gap. No positive state was found to be stable in the gap. No negative state was found to be stable in the gap.", "Counting from the valence-band top, the study from r²SCAN+rVV10's energies, in HSE06's gap of 0.5 eV, has no level in the gap.", "At a charge of 0, it has 4 In at 2.64 Å, where P had 4 In at 2.58 Å.", "The remaining notes are on the crystal's structure and ground state.", "In r²SCAN+rVV10, a gap as narrow as this crystal's is often half the real one, or less."]}, "run_times": {"this_property": ["Our DFT code, r²SCAN DFPT permittivity and Born charges with their ground state (16 atoms, 5×5×5 k-mesh, 5×5×5 k-mesh for the density and further k-points of its own for the field's response): 91 s on 16 vCPUs (AMD EPYC).", "Our DFT code, RPA@r²SCAN dielectric matrix at one q-point with its ground state (16 atoms, 1 k-point, 1,854 empty bands, 150 eV screening cutoff): 42 s on 16 vCPUs (AMD EPYC).", "Our DFT code, DD-RSH-CAM single point (16 atoms, 4×4×4 k-mesh): 2.1 min on 16 vCPUs (AMD EPYC).", "Our DFT code, DD-RSH-CAM's screened stand-in single point with band energies (16 atoms, 4×4×4 k-mesh, bands at 2 k-points): 2.5 min on 16 vCPUs (AMD EPYC).", "Our DFT code, r²SCAN single point, 2 runs (16 atoms): 9 s (3×3×3 k-mesh) and 18 s (5×5×5 k-mesh) on 4 vCPUs (AMD EPYC).", "Our DFT code, r²SCAN single point with band energies (16 atoms, 4×4×4 k-mesh, bands at 32 k-points): 14 s on 16 vCPUs (AMD EPYC).", "Our DFT code, r²SCAN single point with band energies, 3 runs (16 atoms, 4×4×4 k-mesh): from 13 s (bands at 2 k-points) to 17 s (bands at 4 k-points) on 4 vCPUs (AMD EPYC), summing to 45 s.", "Our DFT code, HSE06 single point (16 atoms, 4×4×4 k-mesh): 1.7 min on 16 vCPUs (AMD EPYC).", "Our DFT code, HSE06 single point with band energies (16 atoms, 4×4×4 k-mesh, bands at 2 k-points): 2.8 min on 16 vCPUs (AMD EPYC).", "Our DFT code, r²SCAN DFPT permittivity and Born charges with their ground state (16 atoms, 3×3×3 k-mesh): 91 s on 16 vCPUs (AMD EPYC).", "Our DFT code, r²SCAN DFPT Γ-point phonons with their ground state (16 atoms, 3×3×3 k-mesh): 12 min on 16 vCPUs (AMD EPYC).", "pydefect, finite-size charge corrections, 10 runs: 2 s each on 4 vCPUs (Intel Xeon), summing to 20 s.", "Its runs, timed or not, include those on the perfect crystal, and the semilocal search for the defect's structures."]}}